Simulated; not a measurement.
{"formula": "AuCrGeS3", "space_group": "Cmcm", "property": "effective masses", "method": {"name": "r²SCAN without spin–orbit coupling or phonons, as the bare bands' conductivity masses, averaged over each edge's carriers at 300 K", "program": "The DFT code and BoltzTraP2 26.3.1", "known_error": "We have no test on magnets, whose masses depend strongly on the functional."}, "notes": ["A carrier's mass is the harmonic mean over directions.", "The distance to the next band is the least at one k-point, among the states within 0.1 eV of the edge.", "Spin–orbit coupling on its heavy atoms can change the masses markedly.", "The moments are held in their order, which a real crystal may have lost at 300 K. Another order, even of nearly the same energy, can halve or double a heavy mass.", "The remaining notes are on the crystal's structure and ground state.", "r²SCAN can choose the wrong magnetic order, or give one to a crystal that really has none."], "caution": "Some of these results are doubtful; see the notes after them.", "values": {"electron_mass_mₑ": 1.1, "electron_masses_by_direction_mₑ": {"along c": 0.43, "along a": 2.6, "along b": 6.8}, "electron_density_of_states_mass_mₑ": 1.7, "effective_density_of_conduction_states_at_300_K_per_cm3": 5.6e+19, "distance_to_the_next_conduction_band_of_its_spin_eV": 0.46, "hole_mass_mₑ": 2.2, "hole_masses_by_direction_mₑ": {"along c": 1.5, "along a": 2.4, "along b": 3.3}, "hole_density_of_states_mass_mₑ": 3.8, "effective_density_of_valence_states_at_300_K_per_cm3": 1.8e+20, "distance_to_the_next_valence_band_of_its_spin_eV": 0.0}, "structure": {"cell": {"a": 3.553, "b": 13.511, "c": 9.584}, "sites": [["Au", "4c", 0, 0.3308, 0.25], ["Cr", "4a", 0, 0, 0], ["Ge", "4c", 0, 0.6734, 0.25], ["S", "4c", 0, 0.0469, 0.25], ["S", "8f", 0, 0.3793, 0.0161]], "relaxed_in": "r²SCAN", "starting_structure": "a calculated one from the Open Quantum Materials Database"}, "ground_state": {"method": "r²SCAN", "program": "dft", "energy_above_hull_meV_per_atom": 96, "magnetic_order": "antiferromagnetic"}, "notes_on_the_results": {"notes": ["The gap of these bands, 0.27 eV, is well under HSE06's, 0.75, but HSE06 can overstate the gaps of such compounds, so either may be the nearer.", "The real crystal may be a metal, without these band edges.", "The magnetic cell is twice as large as the crystal's primitive cell. That folds the bands, so the next band can be the same one, brought from another wavevector.", "The remaining notes are on the crystal's structure and ground state.", "In rougher runs, whose k-points may differ, another magnetic order lies only 1.7 meV per Cr above the one that is given, and has a gap in r²SCAN that is about 0.5 eV wider.", "Calculated moments can open a gap as narrow as this crystal's in one that is really a metal, as r²SCAN's do in TaSe₂, though a real gap may also be wider."]}, "run_times": {"this_property": ["r²SCAN single point with band energies, 7 runs (24 atoms, 96 k-points, spin-polarised): from 16 s (bands at 30 k-points) to 2.3 min (bands at 320 k-points) on 16 vCPUs (AMD EPYC), summing to 8.5 min.", "BoltzTraP2, band interpolation and Boltzmann transport (24 atoms, 12 bands, 517 irreducible k-points): 16 s on 4 vCPUs (AMD EPYC).", "Together these used 2.3 vCPU-hours."]}}